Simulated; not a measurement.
{"formula": "HfPdAs", "space_group": "P-62m", "property": "phonon-limited electrical resistivity", "method": {"name": "Harmonic phonons and their coupling to the electrons by linear response in PBEsol, with spin–orbit coupling, and then the Boltzmann equation, whose result our own script scales to the converged plasma energy", "program": "dft", "known_error": "In our tests on 16 heavy metals it gave 0.6 to 1.3 times the measured resistivities, and typically 0.85 times."}, "notes": ["The mesh of phonons stands for a supercell 12 Å wide. The electrons' smearing of 0.4 eV, with which the phonons were calculated, can hide a weak charge-density wave. For the sums over the Fermi surface, the phonons and their coupling were interpolated onto a much denser mesh.", "The resistivity that is given without an axis is the inverse of the conductivity's mean over directions, the mean free path is a mean too, and the plasma energy a root mean square.", "In our tests on 19 superconductors, which were without spin–orbit coupling, λ in PBEsol missed the value inferred from experiment by a factor of 1.4 on average.", "It's in PBEsol since we don't run r²SCAN's linear response with spin–orbit coupling."], "caution": "Some of these results are doubtful; see the notes after them.", "structure": {"cell": {"a": 6.697, "c": 3.934}, "sites": [["Hf", "3f", 0.4027, 0, 0], ["Pd", "3g", 0.7342, 0, 0.5], ["As", "1a", 0, 0, 0], ["As", "2d", "1/3", "2/3", 0.5]], "relaxed_in": "r²SCAN", "starting_structure": "a calculated one from the Materials Cloud three-dimensional crystals database, as copied in the data set Massive Atomic Diversity"}, "values": {"resistivity_300K_microohm_cm": 97, "resistivity_by_axis_300K_microohm_cm": {"a": 110, "c": 76}, "resistivity_rise_300K_percent_per_K": 0.35, "resistivity_77K_microohm_cm": 19, "resistivity_of_8nm_wire_along_best_of_three_axes_300K_microohm_cm": 93, "current_weighted_mean_free_path_300K_nm": 2.5, "drude_lifetime_300K_fs": 6.9, "electronic_thermal_conductivity_by_wiedemann_franz_300K_W_per_m_K": 7.6, "plasma_energy_eV": 2.7, "plasma_energy_by_axis_eV": {"a": 2.5, "c": 3.1}, "root_mean_square_fermi_speed_1e6_m_per_s": 0.32, "states_of_both_spins_at_fermi_level_per_eV_per_atom": 0.46, "electron_phonon_coupling_lambda": 0.56, "transport_electron_phonon_coupling": 0.57, "phonon_energy_below_which_half_of_the_transport_coupling_lies_meV": 11, "phonon_energy_below_which_half_of_the_resistivity_at_77K_lies_meV": 10}, "ground_state": {"method": "r²SCAN", "program": "dft", "energy_above_hull_meV_per_atom": 111, "magnetic_order": "none"}, "notes_on_the_results": {"notes": ["The values aren't for the structure given, but for the one to which it relaxes again in PBEsol without spin–orbit coupling, where its volume is 2.2% smaller.", "The density of states is averaged over much less than 0.1 eV, and a mean over that range differs from it.", "In μΩ cm, the resistivity is 1207 times the transport coupling, λ_tr, over the square of the plasma energy in eV, times 0.98 for how fully 300 K excites the phonons, and times 1.06 for the rest: the current favours the states that scatter least, and the bands change within kT of the Fermi level. The rise with temperature and the value at 77 K are by Ziman's formula, which at 77 K lay 10 to 80% above the full Boltzmann equation in our tests.", "The mean free path is so short that a real crystal's resistivity would begin to saturate, below the value given. The wire is a square one along c, the best of three directions at right angles, whose walls scatter every electron diffusely. Wires in other directions may differ: in our two tests on cubic metals, they gave up to 7% more in NiAl, and about twice as much in ReO₃.", "The mean free path isn't scaled to the converged plasma energy, and its convergence with the mesh for the Fermi surface wasn't checked. With an eighth of the points on the mesh for the Fermi surface, the resistivity comes out within 1%, and the wire's differs by under 1%. The full mesh's density of states is within 3% of the converged one. The phonons' own mesh wasn't refined. At q = (0, 0, 0.5) and q = (0.5, 0, 0.5) in the reciprocal axes of the cell that is given, where a distortion would double the primitive cell, the phonons are merely interpolated, so an instability there could be missed.", "The remaining notes are on the crystal's structure and ground state.", "Another structure of this formula, one built by analogy with a form of HfNiAs, in space group Pnma, lies 14 meV per atom below the crystal."]}, "run_times": {"this_property": ["PBEsol single point, 2 runs (9 atoms): 15 s (96 k-points) and 40 s (832 k-points) on 4 vCPUs (Intel Xeon).", "PBEsol relaxation (9 atoms, 360 k-points, 6 steps): 51 s on 4 vCPUs (Intel Xeon).", "PBEsol+SOC DFPT electron–phonon coupling with its ground state, Boltzmann resistivity and Eliashberg equations (9 atoms, 324 k-points, 12-point q-mesh, 6,144-point fine k- and q-mesh): 54 min on 60 vCPUs (Intel Xeon).", "Together these used 54 vCPU-hours."]}}